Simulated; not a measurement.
{"material": "amorphous Ge₃₂Sn₁₁Se₂₉Te₂₈", "nominal_atomic_percent": {"Ge": 32.0, "Se": 29.0, "Sn": 11.0, "Te": 28.0}, "how_its_cells_were_made": "A learned potential (a NEP) cooled 6 melts of about 100 atoms (starting temperature 1200 K) at 0.7 to 2.1 K/ps, under 0.3 GPa, and another, PET-MAD, annealed them. VASP, in r²SCAN+rVV10 without spin, then relaxed each glass's atoms and volume at 0 K. The melts were cooled under a load, which was chosen to bring six trial glasses near their measured densities. So fast a quench leaves more disorder than a real glass has, and the composition may really crystallise or unmix.", "cell": "Number 4 of 6. One cell's values scatter about the glass's.", "atoms_in_the_cell": {"Ge": 32, "Se": 29, "Sn": 11, "Te": 28}, "structure": {"method": "A learned potential's quench, last relaxed in r²SCAN+rVV10 by our DFT code.", "cubic_cell_side_angstrom": 14.465, "positions_angstrom": {"Ge": [[10.45, 6.16, 7.26], [4.76, 0.78, 1.02], [11.57, 12.14, 13.99], [9.08, 11.2, 4.68], [13.76, 12.41, 9.89], [1.78, 1.04, 4.03], [9.81, 10.98, 1.15], [8.98, 0.32, 4.69], [8.42, 5.47, 6.0], [5.9, 7.27, 4.14], [9.69, 4.36, 10.88], [8.19, 0.41, 2.3], [8.5, 2.74, 9.42], [7.65, 1.48, 12.82], [2.37, 8.56, 12.4], [1.86, 13.1, 14.31], [12.67, 12.13, 3.28], [12.42, 1.52, 3.5], [6.36, 11.92, 8.94], [1.8, 3.48, 11.07], [3.78, 4.37, 3.48], [0.25, 7.35, 11.57], [8.64, 4.97, 13.09], [1.21, 1.12, 11.7], [3.7, 9.67, 10.57], [10.13, 11.72, 10.24], [0.08, 4.97, 4.07], [7.47, 10.1, 12.18], [13.2, 5.59, 9.68], [12.5, 10.27, 12.48], [4.8, 8.69, 0.54], [13.24, 8.0, 5.07]], "Se": [[3.05, 14.4, 12.56], [13.5, 11.49, 0.95], [6.88, 1.42, 10.58], [11.66, 0.04, 1.81], [8.33, 9.08, 0.87], [2.15, 3.29, 5.03], [10.96, 10.21, 3.17], [8.57, 12.25, 11.96], [9.96, 1.16, 12.98], [3.19, 11.87, 9.86], [10.53, 13.12, 5.29], [6.03, 1.41, 2.92], [7.77, 7.72, 5.54], [7.21, 6.73, 12.53], [4.44, 6.01, 5.54], [0.19, 11.04, 11.65], [0.63, 4.11, 9.09], [11.75, 13.45, 10.61], [10.38, 5.53, 0.11], [13.06, 8.04, 13.28], [0.42, 6.89, 6.41], [12.01, 3.76, 11.05], [6.29, 14.3, 13.86], [11.34, 9.67, 10.46], [9.93, 1.2, 8.45], [12.54, 6.55, 3.37], [7.14, 3.42, 14.11], [3.65, 13.23, 1.59], [13.84, 1.31, 13.11]], "Sn": [[12.45, 2.08, 8.82], [5.45, 13.03, 4.76], [9.41, 6.92, 2.31], [0.79, 1.11, 0.98], [9.99, 2.18, 0.99], [4.9, 2.23, 6.19], [9.38, 8.31, 12.94], [2.58, 8.08, 4.91], [2.66, 10.95, 7.36], [14.15, 8.75, 1.48], [14.08, 8.59, 8.7]], "Te": [[9.53, 6.66, 9.64], [13.53, 3.35, 1.99], [5.61, 10.77, 6.59], [3.1, 14.16, 6.03], [7.14, 0.16, 6.58], [2.68, 8.17, 8.64], [1.94, 6.35, 2.54], [5.01, 9.54, 3.19], [8.46, 4.07, 3.74], [3.76, 1.86, 8.81], [0.1, 10.12, 4.29], [11.31, 8.6, 6.74], [3.15, 2.82, 0.67], [12.49, 4.59, 7.15], [7.74, 12.26, 2.37], [6.91, 4.23, 7.82], [0.71, 0.06, 9.33], [4.25, 4.04, 10.51], [5.41, 10.89, 13.55], [3.68, 6.31, 13.09], [6.26, 9.32, 9.88], [13.92, 0.56, 5.36], [8.87, 11.2, 8.08], [6.58, 5.84, 2.09], [13.76, 11.34, 7.55], [10.52, 2.45, 5.16], [1.12, 5.13, 13.08], [2.29, 9.8, 0.28]]}}, "density": {"method": "The volume that VASP's r²SCAN+rVV10 gave after the learned potential's quench.", "known_error": "It was about 4% under the measured density in 32 chalcogenide glasses and films.", "g_per_cm3": 5.21}, "thermal_conductivity": {"method": "Calculated by the harmonic theory of Allen and Feldman, in r²SCAN+rVV10 without spin, by our plane-wave PAW DFT code. That relaxed the cell's atoms again at its volume, to 0.003 eV/Å, and found its force constants by perturbation theory, at 300 eV and Γ. They were interpolated to 4×4×4 wavevectors. The long-ranged forces of the Born charges are left out in this cell, where the filled and empty levels at that k-point, which may be a defect's, lie within 0.5 eV, and the levels there are smeared by 0.05 eV. A mode's diffusivity sums its couplings to the others by the heat flux, and we gave that sum's delta function a Gaussian's standard deviation of 0.34 meV, which is four spacings of the lower half of the modes. The modes have Bose–Einstein statistics, and the structure is frozen at every temperature. Anharmonicity, the long free paths of sound waves, any electrons' heat and a film's interfaces are left out.", "known_error": "It usually reads low, and it failed its check on changes. For about 35 chalcogenide glasses and films at room temperature, it gave a median of about 0.75 of the measured value, and 0.6 to 1.15 for eight in ten. Most bulk selenides read about 0.7, as did Ge₂Sb₂Te₅, the best-measured film, while one laboratory's films and two Te-rich glasses mostly read high. It followed the changes among bulk Ge–Ga–Se glasses, but among like tellurides it did worse than assuming none. Other temperatures are unchecked, and many such glasses soften or crystallise below 600 K.", "at_300_k_w_per_m_k": 0.156, "along_x_y_and_z_at_300_k_w_per_m_k": [0.176, 0.141, 0.151], "by_temperature_w_per_m_k": {"100 K": 0.145, "150 K": 0.151, "200 K": 0.154, "250 K": 0.155, "300 K": 0.156, "400 K": 0.157, "500 K": 0.157, "600 K": 0.157}}, "notes_on_the_results": {"remarks": ["1 of the 6 melts showed Bragg peaks at first, and ended amorphous only when cooled again, faster."]}, "run_times": ["r²SCAN+rVV10 relaxation, perturbation theory and Allen–Feldman sums in our DFT code (100 atoms): 878 s on 16 vCPUs (AMD EPYC)."]}